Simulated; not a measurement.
{"formula": "La2CoGeO6", "space_group": "P2_1/c", "property": "band gap and magnetic moments under pressure", "method": {"name": "r²SCAN+U (U = 2.3 eV on Co), from cells of slightly less and more volume with the shape and atoms relaxed, at 0 K", "program": "dft", "known_error": "In our tests of r²SCAN on nine mostly stiff crystals without moments, the gap's dE/d ln V was on average 1.0 eV from the measured one and its dE/dP 7 meV per GPa, though a soft crystal's error per GPa can be many times that, and those tests say nothing of a magnet's slopes."}, "notes": ["The remaining notes are on the crystal's structure and ground state.", "In our tests on oxides, the gap in r²SCAN with a U missed measured ones by 0.5 eV on average, and was about as often too wide as too narrow.", "r²SCAN+U can choose the wrong magnetic order, or give one to a crystal that really has none."], "caution": "Some of these results are doubtful; see the notes after them.", "values": {"gap_slope_with_pressure_meV_per_GPa": null, "gap_slope_with_log_volume_eV": null, "least_direct_gap_slope_with_log_volume_eV": null, "log_moment_slope_with_log_volume": 0.02, "hydrostatic_bulk_modulus_GPa": 164}, "structure": {"cell": {"a": 5.538, "b": 5.543, "c": 9.548, "beta": 125.14}, "sites": [["La", "4e", 0.2569, 0.0307, 0.7504], ["Co", "2a", 0, 0, 0], ["Ge", "2d", 0.5, 0, 0.5], ["O", "4e", 0.1887, 0.0123, 0.2625], ["O", "4e", 0.2722, 0.7087, 0.0386], ["O", "4e", 0.3344, 0.2307, 0.0404]], "relaxed_in": "r²SCAN+U (U = 2.3 eV on Co)", "starting_structure": "a calculated one from the Alexandria database"}, "ground_state": {"method": "r²SCAN+U", "program": "dft", "energy_above_hull_meV_per_atom": 0, "band_gap_eV": 3.26, "magnetic_order": "antiferromagnetic"}, "notes_on_the_results": {"notes": ["With 2% less and more volume (steps of 0.02 in ln V), and the shape and atoms relaxed, in the same magnetic order, the pressure changes by +3.44 and −3.13 GPa, which is a bulk modulus of 164 GPa. Each 1% of volume changes a by 0.23%, b by 0.44% and c by 0.30%, and the angles too.", "The r²SCAN+U gap changes by −32 meV when squeezed and by +23 meV when stretched. Those make no single slope. The squeezed side alone gives a dE/d ln V of 1.60 eV and the stretched side 1.17, and neither counts as a result.", "The least direct gap changes by −29 meV when squeezed and by +19 meV when stretched. Those make no single slope. The squeezed side alone gives a dE/d ln V of 1.43 eV and the stretched side 0.96, and neither counts as a result.", "The integral of the spin density's size, which is 0.30 μB per atom, changes by −0.05% when squeezed and by +0.05% when stretched, so d ln m/d ln V is 0.02."]}, "run_times": {"this_property": ["r²SCAN+U relaxation in a fixed cell, 9 runs (40 atoms, 96 k-points, spin-polarised): from 2.9 min (2 steps) to 6.3 min (4 steps) on 16 vCPUs (AMD EPYC), summing to 45 min.", "r²SCAN+U single point with band energies, 3 runs (40 atoms, 96 k-points, spin-polarised): from 92 s (bands at 61 k-points) to 2.1 min (bands at 55 k-points) on 16 vCPUs (AMD EPYC), summing to 5.5 min.", "Together these used 13 vCPU-hours."]}}